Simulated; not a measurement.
{"formula": "C4H11NO2", "space_group": "P2_1/c", "property": "electric field gradients and quadrupole couplings", "method": {"name": "r²SCAN+rVV10", "program": "dft", "known_error": "In our tests on 74 crystals, 83 quadrupole couplings of various elements lay typically 10% from the measured ones, and within 25% four times in five, though small ones can be far off."}, "notes": ["The gradients are for atoms at rest. Vzz is the tensor's principal value of largest size. A coupling is the size of eQVzz/h, for the isotope's tabulated quadrupole moment Q (Stone, IAEA, INDC(NDS)-0833, 2021). A site's number counts its element's sites in the structure's order.", "Our tests had no ²H, and no ¹⁴N in a molecule. Where water or a CH₃, NH₃ or NH₄ group turns, a measured coupling is an average, and can be far smaller.", "The remaining notes are on the crystal's structure and ground state.", "In a crystal of molecules, the gap in r²SCAN+rVV10 was typically 35 to 45% narrower than by G₀W₀ in our tests."], "caution": "Some of these results are doubtful; see the notes after them.", "values": {"sites": {"C1": {"Vzz_1e21_V_per_m2": 3.49, "asymmetry": 0.13}, "C2": {"Vzz_1e21_V_per_m2": 2.14, "asymmetry": 0.01}, "C3": {"Vzz_1e21_V_per_m2": 0.6, "asymmetry": 0.22}, "C4": {"Vzz_1e21_V_per_m2": 3.38, "asymmetry": 0.19}, "H1": {"Vzz_1e21_V_per_m2": 2.64, "asymmetry": 0.08, "isotope": "2H", "quadrupole_coupling_size_MHz": 0.182, "highest_NQR_line_MHz": 0.14}, "H2": {"Vzz_1e21_V_per_m2": 3.09, "asymmetry": 0.14, "isotope": "2H", "quadrupole_coupling_size_MHz": 0.213, "highest_NQR_line_MHz": 0.167}, "H3": {"Vzz_1e21_V_per_m2": 2.61, "asymmetry": 0.07, "isotope": "2H", "quadrupole_coupling_size_MHz": 0.18, "highest_NQR_line_MHz": 0.138}, "H4": {"Vzz_1e21_V_per_m2": 2.72, "asymmetry": 0.02, "isotope": "2H", "quadrupole_coupling_size_MHz": 0.188, "highest_NQR_line_MHz": 0.142}, "H5": {"Vzz_1e21_V_per_m2": 2.83, "asymmetry": 0.03, "isotope": "2H", "quadrupole_coupling_size_MHz": 0.196, "highest_NQR_line_MHz": 0.148}, "H6": {"Vzz_1e21_V_per_m2": 1.85, "asymmetry": 0.23, "isotope": "2H", "quadrupole_coupling_size_MHz": 0.128, "highest_NQR_line_MHz": 0.103}, "H7": {"Vzz_1e21_V_per_m2": 3.58, "asymmetry": 0.13, "isotope": "2H", "quadrupole_coupling_size_MHz": 0.247, "highest_NQR_line_MHz": 0.193}, "H8": {"Vzz_1e21_V_per_m2": 2.7, "asymmetry": 0.04, "isotope": "2H", "quadrupole_coupling_size_MHz": 0.186, "highest_NQR_line_MHz": 0.142}, "H9": {"Vzz_1e21_V_per_m2": 2.59, "asymmetry": 0.06, "isotope": "2H", "quadrupole_coupling_size_MHz": 0.179, "highest_NQR_line_MHz": 0.137}, "H10": {"Vzz_1e21_V_per_m2": 2.92, "asymmetry": 0.17, "isotope": "2H", "quadrupole_coupling_size_MHz": 0.202, "highest_NQR_line_MHz": 0.16}, "H11": {"Vzz_1e21_V_per_m2": 2.61, "asymmetry": 0.08, "isotope": "2H", "quadrupole_coupling_size_MHz": 0.181, "highest_NQR_line_MHz": 0.139}, "O1": {"Vzz_1e21_V_per_m2": 15.0, "asymmetry": 0.86, "isotope": "17O", "quadrupole_coupling_size_MHz": 9.3, "highest_NQR_line_MHz": 2.52}, "O2": {"Vzz_1e21_V_per_m2": 15.8, "asymmetry": 0.98, "isotope": "17O", "quadrupole_coupling_size_MHz": 9.81, "highest_NQR_line_MHz": 2.61}, "N": {"Vzz_1e21_V_per_m2": -7.71, "asymmetry": 0.3, "Vzz_axis": "at 69° to the line to its nearest atom, an H", "isotope": "14N", "quadrupole_coupling_size_MHz": 3.81, "highest_NQR_line_MHz": 3.14}}}, "structure": {"cell": {"a": 5.919, "b": 10.5, "c": 10.301, "beta": 123.67}, "sites": [["C", "4e", 0.0326, 0.1416, 0.3712], ["C", "4e", 0.0848, 0.1495, 0.2418], ["C", "4e", 0.1692, 0.6076, 0.4119], ["C", "4e", 0.3296, 0.0683, 0.2811], ["H", "4e", -0.0145, 0.0428, 0.3833], ["H", "4e", -0.0024, 0.1597, 0.7065], ["H", "4e", 0.1448, 0.7009, 0.1627], ["H", "4e", 0.1415, 0.6186, 0.5078], ["H", "4e", 0.2142, 0.5077, 0.4066], ["H", "4e", 0.2117, 0.2013, 0.5918], ["H", "4e", 0.317, 0.191, 0.8295], ["H", "4e", 0.3431, 0.6649, 0.4362], ["H", "4e", 0.3615, 0.079, 0.1861], ["H", "4e", 0.4602, 0.6017, 0.875], ["H", "4e", 0.511, 0.1046, 0.3886], ["O", "4e", 0.263, 0.1871, 0.5127], ["O", "4e", 0.2838, 0.5606, 0.7997], ["N", "4e", 0.1508, 0.2187, 0.725]], "relaxed_in": "r²SCAN+rVV10", "starting_structure": "a measured one from the Crystallography Open Database"}, "ground_state": {"method": "r²SCAN+rVV10", "program": "dft", "energy_above_hull_meV_per_atom": 115, "magnetic_order": "none"}, "notes_on_the_results": {"notes": ["By Löwdin's projections, N's p orbital along the axis of Vzz holds 1.66 electrons, and the two across it 1.27 each on average. These counts move charge from anions to cations, so they compare only between sites with like neighbours, and to about 0.03 electron. In our tests such counts followed large changes of a gradient, but not always those of about 10%.", "Where the asymmetry is near 1, Vzz's sign and axis say little.", "The remaining notes are on the crystal's structure and ground state.", "Its volume ends 7% smaller than in the measured structure from which it began. The calculation leaves out thermal and zero-point expansion."]}, "run_times": {"this_property": ["r²SCAN+rVV10 single point with electric field gradients (72 atoms, 84 k-points): 19 s on 16 vCPUs (AMD EPYC).", "r²SCAN+rVV10 single point (72 atoms, 84 k-points): 28 s on 16 vCPUs (AMD EPYC).", "Together these used 13 vCPU-minutes."]}}